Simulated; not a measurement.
{"series": "Splitting the dimer of M(NHtBu)3, in the gas", "what_changes": "the central atom, M", "about": "These values are gathered from the members' own records, and the series may have further members that aren't given here. A pair of members is compared in the methods that have both. The methods disagree on it if two put it in opposite orders, each by more than any stated margin, and it's otherwise too close to tell if one is within that margin. Signs are counted likewise. A percentage is null where the mean size is within the margin. Agreement between methods doesn't show that they're right.", "quantities": [{"quantity": "the reaction's enthalpy at 298 K, in kJ/mol", "methods_and_checks": ["Single points, in Gaussian bases, on PBE0-D3(BJ) structures, with shared vibrational and spin–orbit terms. CCSD(T) is in a triple-zeta basis, with MP2's correction to quadruple zeta. A member may never have been made. The check that follows covers only the members that are marked as within it. On 20 measured enthalpies of splitting dimers (halides of Li, Na, K, Al, Ga, In, Sn and Fe, and Al2Me6), ωB97M-V is off by a mean of 5 kJ/mol (3.1%), and passes the marks that were set beforehand."], "members": [{"member": "Y(NHtBu)3", "note": "The dimer is bridged by 2 NHtBu.", "ωB97M-V": 259.9, "PBE0-D3(BJ)": 255.2, "r²SCAN-D4": 242.2, "ωB97M(2)": 255.4}, {"member": "La(NHtBu)3", "note": "The dimer is bridged by 2 NHtBu.", "ωB97M-V": 222.0, "PBE0-D3(BJ)": 212.8, "r²SCAN-D4": 199.0, "ωB97M(2)": 220.7}, {"member": "B(NHtBu)3", "note": "The lowest dimer found is a loose pair, with no bonded bridge. By the learned potential, [B(NHtBu)3]2 has a rearranged form, with 2 C–H bonds broken and 2 C–N bonds broken and 2 C–N bonds formed and 2 C–H bonds formed, that is about 10 kJ/mol lower. The values are for the intact form.", "ωB97M-V": 35.7, "PBE0-D3(BJ)": 30.4, "r²SCAN-D4": 29.2, "ωB97M(2)": 27.6}, {"member": "Al(NHtBu)3", "note": "The dimer is bridged by 2 NHtBu.", "ωB97M-V": 237.0, "PBE0-D3(BJ)": 238.4, "r²SCAN-D4": 225.5, "ωB97M(2)": 222.1}, {"member": "Ga(NHtBu)3", "note": "The dimer is bridged by 2 NHtBu.", "ωB97M-V": 171.7, "PBE0-D3(BJ)": 168.1, "r²SCAN-D4": 163.4, "ωB97M(2)": 163.1}, {"member": "In(NHtBu)3", "note": "The dimer is bridged by 2 NHtBu.", "ωB97M-V": 216.2, "PBE0-D3(BJ)": 210.1, "r²SCAN-D4": 205.5, "ωB97M(2)": 209.3}], "agreement": {"margin": 4.0, "all methods": {"on_each_member's_sign": {"agree": 6, "disagree": 0}, "on_each_pair's_order": {"agree": 13, "disagree": 1, "too_close_to_tell": 1}}, "PBE0-D3(BJ) against ωB97M-V": {"on_each_member's_sign": {"agree": 6, "disagree": 0}, "on_each_pair's_order": {"agree": 14, "disagree": 0, "too_close_to_tell": 1}, "mean_difference": -4.58, "mean_absolute_difference_as_percent_of_the_mean_size": 2.7, "mean_absolute_difference_in_changes_between_members_as_percent_of_their_mean_size": 4.6}, "r²SCAN-D4 against ωB97M-V": {"on_each_member's_sign": {"agree": 6, "disagree": 0}, "on_each_pair's_order": {"agree": 14, "disagree": 1}, "mean_difference": -12.9, "mean_absolute_difference_as_percent_of_the_mean_size": 6.8, "mean_absolute_difference_in_changes_between_members_as_percent_of_their_mean_size": 8.4}, "ωB97M(2) against ωB97M-V": {"on_each_member's_sign": {"agree": 6, "disagree": 0}, "on_each_pair's_order": {"agree": 14, "disagree": 0, "too_close_to_tell": 1}, "mean_difference": -7.38, "mean_absolute_difference_as_percent_of_the_mean_size": 3.9, "mean_absolute_difference_in_changes_between_members_as_percent_of_their_mean_size": 6.2}}}]}